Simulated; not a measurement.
{"formula": "C11H11Fe2NO7S2", "space_group": "P-1", "property": "relaxed structure and formation energy", "method": {"name": "r²SCAN+rVV10", "program": "dft", "known_error": "On molecular and organic crystals with hydrogen in our tests, none with a Hubbard U, it put 14 formation energies 0.1 eV per atom below their measured enthalpies, and made volumes 5% too small, on average. Its competing phases and elements may have used any of our builds. Put on one zero, their energies agreed within 0.13 meV per atom in nine of ten, but about one magnetic run in fifty ended in another state."}, "notes": ["The hull is built from a list of measured and predicted phases of these elements, in the same method. Most of those were relaxed by a learned potential and then loosely by DFT, which in a few left the potential's cell as it was.", "In our tests the cohesive energies of 22 transition metals missed by 0.4 eV per atom on average, and a compound carries its elements' errors in proportion.", "The formation energy leaves out zero-point energy, which matters with so much hydrogen.", "The cohesive energy is relative to free atoms, and not to free molecules.", "An organic compound can lie far above the hull and still keep, since its bonds change only over high barriers.", "The groups are judged by their atoms' distances, and leave out bonds to metals.", "A label such as H1 counts that element's sites, in the structure's order.", "Our list of phases has no other structure of this formula, so none was compared.", "In a crystal of molecules, the gap in r²SCAN+rVV10 was typically 35 to 45% narrower than by G₀W₀ in our tests."], "values": {"formation_energy_eV_per_atom": -0.411, "energy_above_hull_meV_per_atom": 298, "cohesive_energy_eV_per_atom": 4.86, "band_gap_eV": 2.46, "gap_is_direct": false, "least_direct_gap_eV": 2.48, "density_g_per_cm3": 1.91, "volume_Å3_per_atom": 11.37, "magnetic_order": "none", "covalent_groups_of_non_metals_per_formula_unit": {"C5H11NOS2": 1, "CO": 6}, "dimensions_of_bonding": 0, "is_polar": false, "nearest_neighbours_Å": {"H–C": 1.09, "C–O": 1.15, "N–C": 1.43, "Fe–C": 1.76, "C–S": 1.83}, "neighbours": {"N": "3 C (2 at 1.43 and 1 at 1.47 Å)", "H1, H2, H3, H4, H5, H6, H7, H8, H9, H10 and H11": "1 C at 1.09 to 1.10 Å", "Fe1 and Fe2": "3 C at 1.76 to 1.78 Å, 2 S at 2.24 to 2.25 Å and 1 Fe at 2.51 Å", "C1, C3, C5, C6, C8 and C11": "1 O at 1.15 Å and 1 Fe at 1.76 to 1.78 Å (O–C–Fe 176 to 179°)", "C2 and C4": "2 H at 1.09 to 1.10 Å (108 to 109° apart), 1 N at 1.43 Å and 1 S at 1.83 Å (N–C–S 114°)", "C7": "2 H at 1.09 and 1.10 Å (107° apart), 1 N at 1.47 Å and 1 C at 1.51 Å (N–C–C 113°)", "C9": "3 H (1 at 1.09 and 2 at 1.10 Å) and 1 O at 1.42 Å", "C10": "2 H at 1.10 Å (108° apart), 1 O at 1.42 Å and 1 C at 1.51 Å (O–C–C 110°)", "O1, O2, O3, O4, O5 and O6": "1 C at 1.15 Å", "O7": "2 C at 1.42 Å (110° apart)", "S1 and S2": "1 C at 1.83 Å and 2 Fe at 2.24 to 2.25 Å"}, "lowest_mixture_of_other_formulas": [{"formula": "C", "share_of_atoms": 0.301}, {"formula": "(NH4)4(CO3)(HCO3)2·H2O", "space_group": "Fmm2", "share_of_atoms": 0.272, "formation_energy_eV_per_atom": -0.915, "structure_is_from": "the Materials Project"}, {"formula": "H2O", "space_group": "R-3", "share_of_atoms": 0.265, "formation_energy_eV_per_atom": -1.067, "structure_is_from": "the Materials Project"}, {"formula": "FeS2", "space_group": "Pnnm", "share_of_atoms": 0.088, "formation_energy_eV_per_atom": -0.57, "structure_is_from": "the Materials Project"}, {"formula": "Fe2O3", "space_group": "R-3c", "share_of_atoms": 0.073, "formation_energy_eV_per_atom": -1.735, "structure_is_from": "the Materials Project"}], "energy_above_that_mixture_meV_per_atom": 298}, "structure": {"cell": {"a": 7.298, "b": 9.504, "c": 11.96, "alpha": 72.78, "beta": 77.31, "gamma": 86.24}, "sites": [["N", "2i", 0.2136, 0.3529, 0.282], ["H", "2i", 0.027, 0.3871, 0.4355], ["H", "2i", 0.0723, 0.6647, 0.7284], ["H", "2i", 0.1035, 0.3038, 0.1523], ["H", "2i", 0.1783, 0.1292, 0.3917], ["H", "2i", 0.2719, 0.3923, 0.4316], ["H", "2i", 0.3014, 0.1592, 0.242], ["H", "2i", 0.3182, 0.7128, 0.526], ["H", "2i", 0.2978, 0.9067, 0.5067], ["H", "2i", 0.42, 0.8384, 0.3867], ["H", "2i", 0.445, 0.7137, 0.696], ["H", "2i", 0.4565, 0.9086, 0.656], ["Fe", "2i", 0.0631, 0.2833, 0.7731], ["Fe", "2i", 0.2742, 0.6992, 0.1272], ["C", "2i", 0.0671, 0.1308, 0.7155], ["C", "2i", 0.0683, 0.3688, 0.2156], ["C", "2i", 0.1425, 0.1794, 0.9024], ["C", "2i", 0.166, 0.4207, 0.377], ["C", "2i", 0.2688, 0.3763, 0.6831], ["C", "2i", 0.27, 0.7859, 0.9754], ["C", "2i", 0.2818, 0.201, 0.3195], ["C", "2i", 0.3728, 0.8529, 0.1456], ["C", "2i", 0.3897, 0.8192, 0.4833], ["C", "2i", 0.4676, 0.1901, 0.3584], ["C", "2i", 0.4741, 0.5858, 0.1119], ["O", "2i", 0.0619, 0.0333, 0.6783], ["O", "2i", 0.1857, 0.1163, 0.9907], ["O", "2i", 0.2575, 0.8388, 0.8779], ["O", "2i", 0.4022, 0.4411, 0.6275], ["O", "2i", 0.3928, 0.4841, 0.9004], ["O", "2i", 0.4352, 0.9529, 0.1591], ["O", "2i", 0.437, 0.1817, 0.4818], ["S", "2i", 0.0439, 0.5574, 0.1214], ["S", "2i", 0.1647, 0.6226, 0.3266]], "relaxed_in": "r²SCAN+rVV10", "before_relaxation": {"source": "a measured one from the Crystallography Open Database", "space_group": "P-1", "cell": {"a": 7.429, "b": 9.893, "c": 11.878, "alpha": 73.12, "beta": 78.76, "gamma": 86.09}, "sites": [["N", "2i", 0.2164, 0.365, 0.2701], ["H", "2i", 0.0443, 0.3896, 0.4148], ["H", "2i", 0.0447, 0.6457, 0.7455], ["H", "2i", 0.1001, 0.3267, 0.1446], ["H", "2i", 0.1819, 0.1621, 0.3732], ["H", "2i", 0.2558, 0.3874, 0.4253], ["H", "2i", 0.2808, 0.1752, 0.2383], ["H", "2i", 0.3128, 0.7364, 0.5438], ["H", "2i", 0.3223, 0.9047, 0.5125], ["H", "2i", 0.4036, 0.8271, 0.4122], ["H", "2i", 0.4576, 0.7265, 0.7059], ["H", "2i", 0.4823, 0.8945, 0.6661], ["Fe", "2i", 0.0606, 0.2872, 0.7716], ["Fe", "2i", 0.2696, 0.7021, 0.1299], ["C", "2i", 0.067, 0.1416, 0.7069], ["C", "2i", 0.073, 0.3862, 0.2002], ["C", "2i", 0.1528, 0.1826, 0.8986], ["C", "2i", 0.1677, 0.4235, 0.3704], ["C", "2i", 0.2626, 0.3817, 0.6799], ["C", "2i", 0.2645, 0.7972, 0.9769], ["C", "2i", 0.275, 0.2153, 0.3063], ["C", "2i", 0.3638, 0.8492, 0.1574], ["C", "2i", 0.3862, 0.8198, 0.4977], ["C", "2i", 0.4606, 0.1953, 0.3447], ["C", "2i", 0.4739, 0.5942, 0.1097], ["O", "2i", 0.0642, 0.0511, 0.6663], ["O", "2i", 0.2041, 0.12, 0.9842], ["O", "2i", 0.2528, 0.8563, 0.8806], ["O", "2i", 0.3878, 0.4446, 0.6243], ["O", "2i", 0.3956, 0.471, 0.9043], ["O", "2i", 0.4214, 0.9432, 0.1754], ["O", "2i", 0.4401, 0.193, 0.4667], ["S", "2i", 0.0468, 0.5699, 0.1135], ["S", "2i", 0.1659, 0.6173, 0.3284]]}}, "measured": ["Measured at 100 K: a = 7.429 Å, b = 9.893 Å, c = 11.878 Å, α = 73.12°, β = 78.76° and γ = 86.09° (Capon et al., New Journal of Chemistry, 2007; COD 7052214). The relaxed volume is 5.7% smaller. In the measured cell, the relaxed fractional coordinates put every atom but H within 0.22 Å of its measured place, and every H within 0.36 Å. A measured place of H is often rough, above all where it was found with X-rays, which hardly see H and put it too near the atom that it is bonded to."], "notes_on_the_results": {"notes": ["DFT reaches this structure both by itself and after a learned potential has taken the relaxation's first steps. No distortion of lower symmetry was looked for, except any that an order of spins or orbitals brings, so the crystal may be unstable against one.", "Its volume ends 6% smaller than in the measured structure from which it began. The calculation leaves out thermal and zero-point expansion.", "The strongest bonds, judged by their lengths, form separate Fe₂C₁₁O₇NH₁₁S₂ groups, and the shortest contact between those is H–H at 2.38 Å. Between atoms other than H it is O–O at 2.96 Å.", "The formation energy is relative to N₂ molecules, H₂ molecules, ferromagnetic bcc Fe, graphite, O₂ molecules and orthorhombic S₈.", "The FeS₂ in the mixture lies 7 meV per atom below its usual form, which is in space group Pa-3 (COD 7700358).", "No moments survive from a start with parallel spins.", "The band gap is indirect, from a point near k = (0.3, 0.26, 0.01) to the zone-boundary point k = (0, 0.5, 0). The least direct gap lies at Γ. Here k is in the reciprocal axes of the conventional cell."]}, "run_times": {"relaxation_and_ground_state": ["The learned potential PET-OMat, first guess at the structure, which DFT may not use (68 atoms): 42 s on 4 vCPUs (AMD EPYC).", "r²SCAN+rVV10 single point, 2 runs (68 atoms, spin-polarised): 28 s (18 k-points) and 39 s (12 k-points) on 16 vCPUs (Intel Xeon).", "r²SCAN+rVV10 relaxation, 4 runs (68 atoms): from 19 s (18 k-points, 2 steps) to 1.7 min (12 k-points, 15 steps) on 16 vCPUs (Intel Xeon), summing to 4.5 min.", "r²SCAN+rVV10 single point with band energies, 2 runs (68 atoms, 18 k-points): 28 s (bands at 29 k-points) and 84 s (bands at 67 k-points) on 16 vCPUs (Intel Xeon).", "Together these used 2.0 vCPU-hours."]}}